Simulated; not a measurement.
{"formula": "ZnF2", "space_group": "P4_2/mnm", "property": "the electronic and static permittivities, Born charges and optical vibrations at Γ", "method": {"name": "the dielectric response, starting from the crystal as relaxed in revPBE+D3", "program": "our DFT code", "run_in": "revPBE+D3", "as_run": ["Our DFT code calculated the response to a field and the vibrations at Γ by perturbation theory in revPBE+D3, for the relaxed crystal."], "by_quantity": ["birefringence: revPBE+D3, of the electrons alone, at long wavelengths; in size", "refractive index: revPBE+D3, of the electrons alone, at long wavelengths"], "in_general": "Perturbation theory gives the electronic permittivity and, except in most magnets, the Born charges. Where it can't take the ground state's functional, another stands in. Harmonic vibrations give the ions' part. Against measurements, r²SCAN's electronic permittivity was typically 5% off (HSE06's 2%), at worst 31% high or 66% low, and the top frequency 3%. Across 120 crystals, r²SCAN's static permittivity was typically 4% off below 20, and 21% above. Our DFT code gives the electrons' response and force constants. A repeat uses VASP. Our own scripts take slopes where runs give only forces or Berry phases, impose symmetry and sum rules, find the modes, and apply Gonze and Lee's formulas."}, "notes": ["Our DFT code calculated the response to a field and the vibrations at Γ by perturbation theory in revPBE+D3, for the relaxed crystal."], "values": {"electronic_permittivity": 2.54, "static_permittivity": 8.5, "refractive_index": 1.592, "birefringence": 0.035, "lowest_optical_vibration_at_Γ_in_cm⁻¹": 52, "highest_vibration_at_Γ_without_the_longitudinal_shift_in_cm⁻¹": 492, "highest_vibration_at_Γ_with_the_longitudinal_shift_in_cm⁻¹": 492}, "structure": {"cell": {"a": 4.779, "c": 3.191}, "sites": [["Zn", "2a", 0, 0, 0], ["F", "4f", 0.3035, 0.3035, 0]], "relaxed_in": "revPBE+D3", "starting_structure": "a measured one from the Crystallography Open Database"}, "notes_on_the_results": {"notes": ["Electronic permittivity ε∞, with the ions held: 2.50 in the plane of a and b and 2.61 along c, with a mean of 2.54. Well below the gap and above the vibrations, the mean gives a refractive index of 1.592, and the birefringence is 0.035, with the higher index for a field along c.", "Born charges in e, as means over directions: Zn +2.32, F −1.16 (principal values −1.56, −1.23 and −0.70).", "Static permittivity, with the ions free and the cell held: 9.21 in the plane of a and b and 7.20 along c, with a mean of 8.54. Of the 6.00 that the ions add to the mean, 3.43 comes from the vibration at 156 cm⁻¹ (kinetic energy 73% F and 27% Zn), 1.53 from that at 271 cm⁻¹ (63% F and 37% Zn) and 0.93 from that at 359 cm⁻¹ (89% F and 11% Zn). The polar vibrations' mean frequency, weighted by what each adds and taken over inverse squares, is 187 cm⁻¹.", "Optical vibrations at Γ, without the longitudinal shift, in cm⁻¹: 52, 113, 156* (×2), 227 (×2), 234* (×2), 242, 271*, 317, 337, 359* (×2), 492. Those marked * are infrared-active. The lowest one's kinetic energy is 100% F, and the highest one's 100% F. With the field that a long polar wave brings, the polar vibrations reach 477 cm⁻¹ at most, so the highest frequency is still the 492 of one that isn't polar."]}, "run_times": {"this_calculation": ["Our DFT code, revPBE+D3 DFPT Γ-point phonons, permittivity and Born charges with their ground state (6 atoms, 175 k-points, 288-point k-mesh for the field's response in a reduced basis): 23 s on 4 vCPUs (AMD EPYC)."]}}